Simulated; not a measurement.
{"formula": "RbKV2O6", "space_group": "C2/c", "property": "effective masses", "method": {"name": "r²SCAN without spin–orbit coupling or phonons, as the bare bands' conductivity masses, averaged over each edge's carriers at 300 K", "program": "The DFT code and BoltzTraP2 26.3.1"}, "notes": ["A carrier's mass is the harmonic mean over directions.", "The distance to the next band is the least at one k-point, among the states within 0.1 eV of the edge.", "A density-of-states mass gives the effective density of states at 300 K, and can lie under the conductivity mass where a band isn't parabolic.", "Values are capped at 50 mₑ. A heavier mass is only rough, and the interpolation's noise can make it far too light.", "Coordinates of k are in the reciprocal axes of the conventional cell.", "The remaining notes are on the crystal's structure and ground state.", "In a chromate or an alkali metal's vanadate, the gap in r²SCAN can be too wide, as four were by 15 to 23% in our tests."], "caution": "Some of these results are doubtful; see the notes after them.", "values": {"electron_mass_mₑ": 5.6, "electron_masses_by_direction_mₑ": {"at 3° from c": 3.2, "along b": 7.4, "at 3° from the normal to the bc plane": 12}, "electron_density_of_states_mass_mₑ": 4.7, "effective_density_of_conduction_states_at_300_K_per_cm3": 2.6e+20, "conduction_bottom_at": "Γ", "distance_to_the_next_conduction_band_eV": 0.04, "hole_mass_mₑ": 17, "hole_masses_by_direction_mₑ": {"along a": 9.9, "along b": 16, "normal to the ab plane": "over 50"}, "hole_density_of_states_mass_mₑ": 13, "effective_density_of_valence_states_at_300_K_per_cm3": 1.2e+21, "valence_top_at": "zone-boundary point k = (0, 1, 0)", "distance_to_the_next_valence_band_eV": 0.0}, "structure": {"cell": {"a": 10.943, "b": 11.813, "c": 5.501, "beta": 93.19}, "sites": [["Rb", "4e", 0, 0.1073, 0.25], ["K", "4e", 0, 0.692, 0.25], ["V", "8f", 0.2132, 0.4204, 0.2747], ["O", "8f", 0.1374, 0.3063, 0.1937], ["O", "8f", 0.1385, 0.1034, 0.726], ["O", "8f", 0.1705, 0.4644, 0.5719]], "relaxed_in": "r²SCAN", "starting_structure": "a calculated one from the Alexandria database"}, "ground_state": {"method": "r²SCAN", "program": "dft", "energy_above_hull_meV_per_atom": 17, "magnetic_order": "none"}, "notes_on_the_results": {"notes": ["Holes, whose edge lies at the zone-boundary point k = (0, 1, 0): 9.86 mₑ along a, 16.5 along b and 74 normal to the ab plane, with a harmonic mean of 17.1. Their density-of-states mass, with all bands and valleys, is 13.0 mₑ. At the edge's own wavevector, the next band lies 0.06 eV lower. Among the states within 0.1 eV of the edge, that vertical distance falls to zero."], "on_the_method": {"known_error": "We have no test on bands as narrow as its electrons' and holes', whose masses depend strongly on the functional, and whose real carriers often hop as small polarons."}}, "run_times": {"this_property": ["r²SCAN single point with band energies, 5 runs (20 atoms, 30 k-points): from 10 s (bands at 34 k-points) to 98 s (bands at 293 k-points) on 16 vCPUs (Intel Xeon), summing to 3.1 min.", "BoltzTraP2, band interpolation and Boltzmann transport (20 atoms, 8 bands, 335 irreducible k-points): 5 s on 4 vCPUs (AMD EPYC).", "Together these used 51 vCPU-minutes."]}}